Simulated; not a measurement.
{"formula": "La2PtAu", "space_group": "Pmc2_1", "property": "electric field gradients and quadrupole couplings", "method": {"name": "r²SCAN", "program": "dft", "known_error": "These runs use's own PAW data, which differ from the ground state's."}, "notes": ["The gradients are for atoms at rest. Vzz is the tensor's principal value of largest size. A coupling is the size of eQVzz/h, for the isotope's tabulated quadrupole moment Q (Stone, IAEA, INDC(NDS)-0833, 2021). A site's number counts its element's sites in the structure's order.", "Spin–orbit coupling is left out, which can move the gradients at and beside Pt and Au. In our tests it moved some heavy elements' by next to nothing, and Bi's in Bi₂Se₃ by over half.", "We haven't compared a gradient at Pt with measurement, so the known error doesn't cover it."], "caution": "Some of these results are doubtful; see the notes after them.", "values": {"sites": {"La1": {"Vzz_1e21_V_per_m2": 6.94, "asymmetry": 0.46, "isotope": "139La", "quadrupole_coupling_size_MHz": 34.5, "highest_NQR_line_MHz": 7.24}, "La2": {"Vzz_1e21_V_per_m2": 9.4, "asymmetry": 0.27, "isotope": "139La", "quadrupole_coupling_size_MHz": 46.8, "highest_NQR_line_MHz": 9.96}, "Pt": {"Vzz_1e21_V_per_m2": 14.1, "asymmetry": 0.83}, "Au": {"Vzz_1e21_V_per_m2": 15.1, "asymmetry": 0.77, "Vzz_axis": "at 87° to its shortest bond (to Pt)", "isotope": "197Au", "quadrupole_coupling_size_MHz": 200, "highest_NQR_line_MHz": 109}}}, "structure": {"cell": {"a": 4.758, "b": 5.87, "c": 7.56}, "sites": [["La", "2a", 0, 0.115, 0], ["La", "2b", 0.5, 0.402, 0.3748], ["Pt", "2a", 0, 0.4056, 0.6417], ["Au", "2b", 0.5, 0.0936, 0.7259]], "relaxed_in": "r²SCAN", "starting_structure": "a guess, made by putting other elements into another crystal's structure, and relaxing or resizing it with learned potentials"}, "ground_state": {"method": "r²SCAN", "program": "dft", "energy_above_hull_meV_per_atom": 11, "magnetic_order": "none"}, "notes_on_the_results": {"notes": ["By Löwdin's projections in the DFT code, Au's d orbitals hold 9.56 electrons, and dxy + dx²−y² − (dxz + dyz)/2 − dz² is −0.01, with z along the axis of Vzz. These counts move charge from anions to cations, so they compare only between sites with like neighbours, and to about 0.03 electron. A positive imbalance makes Vzz more positive, but uneven p orbitals, which aren't counted, often outweigh it.", "The gradient at Pt is what is left of large parts that cancel.", "The gradient at Au is less sure than the known error says. Those of linear gold(I) were 11 to 38% too small, and those of square-planar gold(III) up to 1.9 mm/s off, most of all where the measured one is near zero.", "At La1, La2 and Pt, a coarser mesh of k-points may change the gradient by up to a quarter, or by 0.04 × 10²¹ V/m² where it is small.", "Where the asymmetry is near 1, Vzz's sign and axis say little.", "The remaining notes are on the crystal's structure and ground state.", "The crystal lies 11 meV per atom above another structure of this formula, one from our own calculations in space group Pmma."]}, "run_times": {"this_property": ["r²SCAN single point with electric field gradients (8 atoms, 1,872 k-points): 2.1 min on 16 vCPUs (Intel Xeon).", "r²SCAN single point with electric field gradients on a coarser k-mesh as a check (8 atoms, 864 k-points): 1.7 min on 4 vCPUs (Intel Xeon).", "r²SCAN single point (8 atoms, 420 k-points): 2.0 min on 4 vCPUs (Intel Xeon).", "Together these used 49 vCPU-minutes."]}}